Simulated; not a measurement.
{"formula": "Li2IrPtCd2In2", "space_group": "P-4m2", "property": "optical response and colour of a metal", "method": {"name": "r²SCAN", "program": "dft", "known_error": "In our tests on 21 metals, its reflectance near 633 nm missed the measured one by 4 percentage points in the median, but by 19 to 28 in copper, TiN and AuAl₂, and in an earlier test by 38 in VN."}, "notes": ["The spectrum is that of independent particles, without local fields or spin–orbit coupling. The free electrons' damping isn't calculated, but taken as 0.1 eV. The transitions between bands are smeared by 0.1 eV, and their lifetimes, which would smooth peaks and dips, are left out.", "A reflectance is a flat surface's at normal incidence, and the colour is that of its mirror reflection in daylight. They and ε are means over polarisations. The film is free-standing and has that mean ε, and the sunlight is AM1.5G. The sphere is far smaller than the wavelength, and a value for a range is a mean over photon energy. The dip is the lowest clear local minimum from 390 to 750 nm, and its place is only rough.", "The lowest plasmon is taken as the first energy at which ε₁ rises through zero with an ε₂ under 2, or under 5 if that zero is sharp. The strongest peak of energy loss can lie far higher. Over 8 eV ε₁ often grazes zero, so the plasmon can be many eV wide, and another zero could have counted. Its energy hasn't been tested against measurement."], "values": {"unscreened_plasma_energy_of_free_electrons_eV": 6.67, "least_unscreened_plasma_energy_over_polarisations_eV": 6.56, "polarisation_of_plasmon_and_onset": "none, as they are those of the mean ε", "lowest_plasmon_eV": 11.77, "interband_onset_eV": null, "reflectance_percent": {"450 nm": 41, "550 nm": 51, "633 nm": 66, "650 nm": 69}, "permittivity_at_633_nm": {"ε1": -7.9, "ε2": 7.2}, "dip_in_reflectance": {"wavelength_nm": 440, "reflectance_percent": 41}, "interband_ε2": {"0.5 eV": 41, "0.75 eV": 35, "1 eV": 23, "1.25 eV": 13, "1.5 eV": 7.5, "2 eV": 6.7, "3 eV": 9.0, "5 eV": 4.7}, "plasmonic_quality_−ε1/ε2_at_633_nm": 1.1, "colour_CIELAB": {"L*": 78, "a*": 7, "b*": 13, "C*": 15}, "sunlight_absorbed_by_an_opaque_piece_percent": 29, "daylight_through_a_10_nm_film_percent": 47, "width_of_hyperbolic_range_eV": 0.0, "absorption_of_a_small_sphere_in_water_um2_per_um3": {"400 to 700 nm": 29, "700 to 1350 nm": 3.3}, "mean_interband_ε2_from_800_to_2500_nm": 23}, "structure": {"cell": {"a": 4.573, "c": 6.52}, "sites": [["Li", "1a", 0, 0, 0], ["Li", "1c", 0.5, 0.5, 0.5], ["Ir", "1b", 0.5, 0.5, 0], ["Pt", "1d", 0, 0, 0.5], ["Cd", "2g", 0, 0.5, 0.2488], ["In", "2g", 0, 0.5, 0.7557]], "relaxed_in": "r²SCAN", "starting_structure": "a calculated one from the Open Quantum Materials Database"}, "ground_state": {"method": "r²SCAN", "program": "dft", "energy_above_hull_meV_per_atom": 7, "magnetic_order": "none"}, "notes_on_the_results": {"notes": ["The free electrons' plasma energy is 6.67 eV (6.7 across c and 6.6 along c). The mean ε₁ first rises through zero at 4.93 eV, but with an ε₂ of 4.7 that is too damped to count as a plasmon. With such a loss a zero counts only if its width is under a fifth of its energy, and this one's width is 2.53 eV. The lowest zero that is sharp, or has little loss, is the plasmon at 11.77 eV. By axis, the lowest plasmons are: none under 8 eV (a zero at 2.74 eV is too damped) across c and 5.54 eV (a zero at 3.14 eV is too damped) along c.", "Up to 8 eV, the mean ε₂ of the transitions between bands has local peaks of 10 at 3.6 eV, 6.4 at 5.9 eV and 6.3 at 7.0 eV. It is already over 1 at 0.3 eV, the lowest energy that is looked at, so no onset is given. A clear window, in which it stays under 1 just above the plasmon, is looked for only where the plasmon lies under 5 eV.", "At 633 nm, depending on the polarisation, it reflects 69% across c and 61% along c, a contrast of 8 points.", "Between 0.5 and 5 eV, a small sphere of it in water absorbs with its most prominent peak at 4.37 eV, where its cross-section for each volume is 85 μm² per μm³ and ε is −2.1 + 5.0i. The sphere's plasmon needs ε₁ near −3.5 and a small ε₂.", "From 5.19 eV to 5.53 eV, ε₁ is negative for one polarisation and positive for another, and that is the widest of several such stretches. But to count as hyperbolic it has to be larger in size than ε₂ in both, and no such range is 0.05 eV wide. Within that stretch it comes nearest at 5.32 eV, where ε is 1.1 + 5.4i across c and −1.5 + 5.5i along c."]}, "run_times": {"this_property": ["r²SCAN single point with independent-particle optics (8 atoms, 490 k-points, 245-point k-mesh for the optics, 107 bands, k·p interpolation between the k-points): 1.8 min on 4 vCPUs (Intel Xeon)."]}}